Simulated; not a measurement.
{"formula": "K3SbS3", "space_group": "P2_13", "property": "band gap under pressure", "method": {"name": "r²SCAN+rVV10, from cells of slightly less and more volume with the shape and atoms relaxed, at 0 K", "program": "dft", "known_error": "In our tests of r²SCAN on nine mostly stiff crystals without moments, the gap's dE/d ln V was on average 1.0 eV from the measured one and its dE/dP 7 meV per GPa, though a soft crystal's error per GPa can be many times that."}, "notes": ["The slopes leave out spin–orbit coupling, which can change them.", "The remaining notes are on the crystal's structure and ground state.", "The gap in r²SCAN+rVV10 is typically 20 to 30% too narrow, by our tests."], "caution": "Some of these results are doubtful; see the notes after them.", "values": {"gap_slope_with_pressure_meV_per_GPa": 3.5, "gap_slope_with_log_volume_eV": -0.07, "least_direct_gap_slope_with_log_volume_eV": -0.05, "hydrostatic_bulk_modulus_GPa": 19.4}, "structure": {"cell": {"a": 9.386}, "sites": [["K", "4a", 0.0611, 0.0611, 0.0611], ["K", "4a", 0.5669, 0.5669, 0.5669], ["K", "4a", 0.8226, 0.8226, 0.8226], ["Sb", "4a", 0.2805, 0.2805, 0.2805], ["S", "12b", 0.0321, 0.2537, 0.3511]], "relaxed_in": "r²SCAN+rVV10", "starting_structure": "a calculated one from the Materials Project"}, "ground_state": {"method": "r²SCAN+rVV10", "program": "dft", "energy_above_hull_meV_per_atom": 0, "band_gap_eV": 3.01, "band_gap_with_spin_orbit_eV": 2.98, "magnetic_order": "none"}, "notes_on_the_results": {"notes": ["With 2% less and more volume (steps of 0.02 in ln V), and the shape and atoms relaxed, the pressure changes by +0.41 and −0.37 GPa, which is a bulk modulus of 19.4 GPa.", "The r²SCAN+rVV10 gap changes by 0 meV when squeezed and by −2 meV when stretched, so dE/d ln V is −0.07 eV and dE/dP is 3.5 meV per GPa. The two sides differ, so that slope is rough.", "The least direct gap changes by −1 meV when squeezed and by −3 meV when stretched, so its dE/d ln V is −0.05 eV and its dE/dP is 2.4 meV per GPa. The two sides differ, so that slope is rough.", "A slope of under 1 eV in the volume is within the method's error, so even its sign is unsure."]}, "run_times": {"this_property": ["r²SCAN+rVV10 relaxation in a fixed cell, 3 runs (28 atoms, 54 k-points): from 27 s (3 steps) to 53 s (6 steps) on 16 vCPUs (AMD EPYC), summing to 2.0 min.", "r²SCAN+rVV10 single point with band energies, 3 runs (28 atoms, 3×3×3 k-mesh): from 14 s (bands at 10 k-points) to 32 s (bands at 28 k-points) on 16 vCPUs (AMD EPYC), summing to 75 s.", "Together these used 53 vCPU-minutes."]}}